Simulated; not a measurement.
{"material": "C49-TiSi₂ on AlGaAs₂(001)", "family": "semiconductors under one contact", "design": {"semiconductor": "AlGaAs2", "face": "(001)", "contact": "C49-TiSi2"}, "name": "C49-TiSi₂ on AlGaAs₂(001)", "semiconductor": "AlGaAs2", "semiconductor_face": "(001)", "contact": "C49-TiSi2", "contact_structure": "C49", "contact_space_group": "Cmcm", "spin": "none, so any magnetic order is left out", "terminating_element": null, "segregated_element": null, "method": "Periodic cells of alternating semiconductor and contact, each with two interfaces and its own orientation of the contact, which takes the strain. The learned potential PET-MAD chose each cell's endings and arrangement. Our DFT code then relaxed all but the semiconductor's middle in r²SCAN (PAW, 480 eV). A barrier joins r²SCAN's Fermi level to the bulk's HSE06 band edges through the electrostatic potential in that middle, with spin–orbit coupling in the valence edge. It and the interface energy are means of the cell's two interfaces. The interface energy is against the bulk semiconductor and the strained contact, whose strain energy is the learned potential's, at the chemical potentials given, which are in the middle of any range that is left free, and against the pure element for any added atoms. That with no reservoir has each cell at the potentials that favour it least, of those that the two crystals allow with the difference between the two mixed elements held as given. A relaxation has settled once its forces are under 0.12 eV/Å and the next step promises under 0.03 eV, or once they are under 0.35 eV/Å and two steps have gained under 0.03 eV.", "check_against_measurements": {"summary": "The calculated electron barriers were compared with 84 published values, for cleanly laid metals and a few silicides on 16 semiconductors, and their difference between two semiconductors under one contact was 0.42 eV off (root mean square), or 0.38 eV without two partly finished cases. Diamond, SiC, GaN and ZnO were then set aside, as their barriers had been 0.6 to 1.2 eV off in separate checks of changing the contact, and on the other eleven it was 0.30 eV off, against 0.58 eV for predicting none, with barriers that were 0.16 eV too low on average, and nearly 0.4 eV on ZnS, ZnTe and CdTe. The difference between two contacts on one III–V crystal was worse than predicting none, and so was that between two nitrides or other such compounds on Si or Ge. On Ge, counting a later comparison, six of the seven contacts that were calculated under 0.35 eV measure 0.49 to 0.60. The ordered alloys, InAs, GaSb, AlSb, AlP, BP, BAs, BeTe, CdSe, the polar faces of CdS, compound contacts on any of these but Si and Ge, hole barriers, interface energies and the effect of changing the face are unchecked.", "properties": {"electron barrier": {"bar": "missed, with an error in a change of 0.42 eV, against a bar of 0.40 and 1.50 for predicting no change, once two partly finished cases are counted", "least_change_taken_as_resolved": "0.45 eV"}}, "failed": {"a barrier's change between two contacts on one III–V crystal": "an error in a change of 0.22 eV, against a bar of 0.40 and 0.17 for predicting no change", "a barrier's change between two nitrides or other such compounds on Si or Ge": "an error in a change of 0.36 eV, against a bar of 0.40 and 0.26 for predicting no change"}}, "notes": ["with one cell, the barrier is that of the arrangement found, and another search could give a different one", "arsenic's chemical potential is against its layers as r²SCAN relaxed them, which lie much further apart than in grey arsenic", "every interface is clean and at 0 K; the search lets the outer 3 to 4 Å of each crystal mix, which for a reactive metal can take up most or all of the contact, as that may be only 11 Å thick", "the search is short and can miss the lowest arrangement, and the barriers have no image lowering or band bending", "the k-mesh is shifted to leave out the zone's centre, so states at a band's very edge aren't sampled; a negative barrier means that the Fermi level lies in the band, and its size is rough", "VASP supplied the band edges' small steps from the k-mesh to the true extrema, and the spin–orbit shift", "the two mixed elements' chemical potentials differ as the energies of formation of AlAs and GaAs do, or as nearly as the contact allows", "AlGaAs₂ is an ordered crystal, which stands for the alloy with equal parts", "a parent compound's calculated gap is 0.2 to 0.4 eV too narrow, so this crystal's is probably narrower than the real alloy's"], "caution": "Some of these results are doubtful; see the notes after them.", "electron_barrier_eV": 1.09, "hole_barrier_eV": 0.65, "hse06_band_gap_eV": 1.74, "interface_energy_J_per_m2": 0.42, "interface_energy_with_no_reservoir_J_per_m2": 1.27, "values_are": "means over the cells", "cells_without_a_result": 0, "barrier_standard_error_eV": 0.14, "barrier_standard_error_is": "from the 0.14 eV by which such a contact's cells usually scatter", "chemical_potentials_against_the_elements_eV": {"Al": -0.79, "Ga": -0.45, "As": -0.45, "Ti": -0.83, "Si": -0.41}, "cells": [{"contact_face": "(010)", "contact_strains_percent": [1.8, 0.7], "area_angstrom2": 64.5, "formula": "Al16As38Ga16Si50Ti30", "electron_barrier_eV": 1.09, "hole_barrier_eV": 0.65, "interface_energy_J_per_m2": 0.42, "k_mesh": [4, 4, 1], "largest_force_eV_per_angstrom": 0.059, "relaxation_settled": true, "thickest_mixed_layer_angstrom": 0.0, "contact_atoms": 80, "contact_atoms_over_3.6_angstrom_from_the_semiconductors": 50, "structure_from_the_learned_potential": {"lattice_angstrom": [[8.029, 0.0, 0.0], [0.0, 8.029, 0.0], [2.405, -0.83, 42.979]], "species": ["Si", "Si", "Si", "Si", "Si", "Si", "Si", "Si", "Si", "Si", "Ti", "Ti", "Ti", "Ti", "Ti", "As", "As", "As", "As", "As", "Al", "Al", "Al", "Al", "As", "As", "As", "As", "Ga", "Ga", "Ga", "Ga", "As", "As", "As", "As", "Al", "Al", "Al", "Al", "As", "As", "As", "As", "Ga", "Ga", "Ga", "Ga", "As", "As", "As", "As", "Al", "Al", "Al", "Al", "As", "As", "As", "As", "Ga", "Ga", "Ga", "Ga", "As", "As", "As", "As", "Al", "Al", "Al", "Al", "As", "As", "As", "As", "Ga", "Ga", "Ga", "Ga", "As", "As", "As", "As", "As", "Ti", "Ti", "Ti", "Ti", "Ti", "Si", "Si", "Si", "Si", "Si", "Si", "Si", "Si", "Si", "Si", "Ti", "Ti", "Ti", "Ti", "Ti", "Si", "Si", "Si", "Si", "Si", "Si", "Si", "Si", "Si", "Si", "Ti", "Ti", "Ti", "Ti", "Ti", "Si", "Si", "Si", "Si", "Si", "Si", "Si", "Si", "Si", "Si", "Ti", "Ti", "Ti", "Ti", "Ti", "Si", "Si", "Si", "Si", "Si", "Si", "Si", "Si", "Si", "Si", "Ti", "Ti", "Ti", "Ti", "Ti"], "cartesian_positions_angstrom": [[6.028, 4.024, -14.767], [2.013, 8.037, -14.767], [4.427, 7.245, -14.757], [7.628, 0.802, -14.758], [1.219, 5.627, -14.759], [2.807, 2.419, -14.758], [0.41, 3.224, -14.755], [3.616, 4.821, -14.756], [6.838, 6.434, -14.734], [5.217, 1.611, -14.734], [2.851, 6.449, -12.798], [1.178, 1.59, -12.797], [7.651, 4.837, -12.769], [4.411, 3.204, -12.769], [6.032, 8.034, -12.682], [6.805, 2.463, -11.928], [5.255, 5.577, -11.926], [0.529, 7.254, -11.836], [3.5, 0.785, -11.838], [2.014, 4.022, -11.594], [2.244, 2.083, -9.982], [1.773, 5.956, -9.978], [5.896, 6.681, -9.831], [6.148, 1.361, -9.837], [0.169, 1.884, -8.564], [3.847, 6.151, -8.561], [4.173, 2.096, -8.503], [7.873, 5.942, -8.501], [4.034, 4.124, -7.123], [8.01, 3.911, -7.125], [0.05, 7.965, -7.081], [3.97, 0.072, -7.08], [6.025, 0.0, -5.687], [6.023, 4.015, -5.674], [2.01, 0.0, -5.624], [2.008, 4.015, -5.699], [6.022, 6.022, -4.256], [6.022, 2.007, -4.256], [2.007, 6.022, -4.256], [2.007, 2.007, -4.256], [0.0, 6.022, -2.844], [0.0, 2.007, -2.844], [4.015, 6.022, -2.844], [4.015, 2.007, -2.844], [0.0, 0.0, -1.422], [0.0, 4.015, -1.422], [4.015, 0.0, -1.422], [4.015, 4.015, -1.422], [6.022, 0.0, 0.0], [6.022, 4.015, 0.0], [2.007, 0.0, 0.0], [2.007, 4.015, 0.0], [6.022, 6.022, 1.411], [6.022, 2.007, 1.411], [2.007, 6.022, 1.411], [2.007, 2.007, 1.411], [0.0, 6.022, 2.822], [0.0, 2.007, 2.822], [4.015, 6.022, 2.822], [4.015, 2.007, 2.822], [0.0, 0.0, 4.245], [0.0, 4.015, 4.245], [4.015, 0.0, 4.245], [4.015, 4.015, 4.245], [6.022, -0.004, 5.695], [6.022, 4.012, 5.619], [2.008, -0.004, 5.683], [2.008, 4.011, 5.708], [5.942, 5.966, 7.062], [6.098, 2.057, 7.062], [1.899, 6.038, 7.116], [2.11, 1.984, 7.12], [3.93, 6.188, 8.489], [0.077, 1.829, 8.49], [7.895, 5.82, 8.527], [4.146, 2.194, 8.529], [4.722, 0.15, 9.783], [7.324, 7.86, 9.783], [3.96, 4.262, 9.97], [0.046, 3.751, 9.976], [2.008, 3.996, 11.607], [5.229, 5.476, 11.887], [6.823, 2.51, 11.893], [3.594, 0.74, 11.901], [0.424, 7.249, 11.899], [6.021, 8.012, 12.702], [2.814, 6.388, 12.756], [1.2, 1.603, 12.757], [7.616, 4.829, 12.78], [4.429, 3.162, 12.783], [3.609, 4.79, 14.738], [0.409, 3.204, 14.74], [2.008, 8.012, 14.739], [6.815, 6.413, 14.743], [5.231, 1.58, 14.744], [7.629, 0.79, 14.743], [4.414, 7.199, 14.743], [1.207, 5.601, 14.758], [2.808, 2.389, 14.759], [6.022, 3.995, 14.776], [5.215, 5.602, 16.739], [0.398, 7.211, 16.728], [6.83, 2.385, 16.739], [3.618, 0.776, 16.728], [2.008, 3.994, 16.746], [7.626, 4.799, 17.324], [2.808, 6.403, 17.322], [1.207, 1.586, 17.323], [6.022, 8.009, 17.328], [4.418, 3.189, 17.323], [6.826, 6.403, 18.905], [2.009, 8.008, 18.902], [0.403, 3.191, 18.901], [5.22, 1.585, 18.905], [3.615, 4.796, 18.901], [1.205, 5.602, 19.505], [4.417, 7.207, 19.506], [2.812, 2.388, 19.505], [7.63, 0.783, 19.506], [6.024, 3.995, 19.505], [0.403, 7.209, 21.472], [3.614, 0.785, 21.473], [2.008, 3.997, 21.472], [6.826, 2.391, 21.473], [5.22, 5.602, 21.473], [7.629, 4.798, 21.499], [2.811, 6.404, 21.5], [1.205, 1.586, 21.499], [6.023, 8.01, 21.5], [4.416, 3.192, 21.5], [6.827, 6.401, 23.466], [2.008, 8.008, 23.466], [0.403, 3.19, 23.468], [5.22, 1.584, 23.466], [3.614, 4.795, 23.466], [1.206, 5.598, 24.075], [4.417, 7.205, 24.075], [2.81, 2.386, 24.077], [7.628, 0.783, 24.075], [6.024, 3.994, 24.077], [0.403, 7.204, 25.65], [3.613, 0.778, 25.655], [2.007, 3.991, 25.655], [6.829, 2.388, 25.656], [5.223, 5.601, 25.655], [2.809, 6.399, 26.232], [6.027, 8.011, 26.233], [4.418, 3.19, 26.225], [1.202, 1.578, 26.247], [7.634, 4.803, 26.247]]}, "structure_relaxed_in_r2scan": {"lattice_angstrom": [[8.029, 0.0, 0.0], [0.0, 8.029, 0.0], [2.404, -0.827, 42.974]], "species": ["Si", "Si", "Si", "Si", "Si", "Si", "Si", "Si", "Si", "Si", "Ti", "Ti", "Ti", "Ti", "Ti", "As", "As", "As", "As", "As", "Al", "Al", "Al", "Al", "As", "As", "As", "As", "Ga", "Ga", "Ga", "Ga", "As", "As", "As", "As", "Al", "Al", "Al", "Al", "As", "As", "As", "As", "Ga", "Ga", "Ga", "Ga", "As", "As", "As", "As", "Al", "Al", "Al", "Al", "As", "As", "As", "As", "Ga", "Ga", "Ga", "Ga", "As", "As", "As", "As", "Al", "Al", "Al", "Al", "As", "As", "As", "As", "Ga", "Ga", "Ga", "Ga", "As", "As", "As", "As", "As", "Ti", "Ti", "Ti", "Ti", "Ti", "Si", "Si", "Si", "Si", "Si", "Si", "Si", "Si", "Si", "Si", "Ti", "Ti", "Ti", "Ti", "Ti", "Si", "Si", "Si", "Si", "Si", "Si", "Si", "Si", "Si", "Si", "Ti", "Ti", "Ti", "Ti", "Ti", "Si", "Si", "Si", "Si", "Si", "Si", "Si", "Si", "Si", "Si", "Ti", "Ti", "Ti", "Ti", "Ti", "Si", "Si", "Si", "Si", "Si", "Si", "Si", "Si", "Si", "Si", "Ti", "Ti", "Ti", "Ti", "Ti"], "cartesian_positions_angstrom": [[6.028, 4.018, -14.785], [2.013, 8.033, -14.788], [4.432, 7.239, -14.775], [7.623, 0.798, -14.774], [1.222, 5.62, -14.766], [2.805, 2.418, -14.767], [0.409, 3.221, -14.772], [3.617, 4.816, -14.772], [6.834, 6.424, -14.758], [5.221, 1.614, -14.758], [2.858, 6.471, -12.838], [1.169, 1.566, -12.838], [7.627, 4.812, -12.804], [4.428, 3.224, -12.804], [6.028, 8.033, -12.73], [6.771, 2.434, -11.93], [5.284, 5.603, -11.93], [0.539, 7.217, -11.86], [3.488, 0.818, -11.86], [2.012, 4.017, -11.586], [2.269, 2.092, -9.976], [1.75, 5.942, -9.976], [5.887, 6.673, -9.837], [6.16, 1.361, -9.84], [0.185, 1.885, -8.559], [3.833, 6.147, -8.558], [4.182, 2.089, -8.491], [7.866, 5.943, -8.491], [4.035, 4.119, -7.12], [8.01, 3.912, -7.12], [0.06, 7.965, -7.076], [3.957, 0.068, -7.075], [6.024, 0.0, -5.701], [6.023, 4.015, -5.672], [2.008, 0.0, -5.619], [2.008, 4.015, -5.704], [6.022, 6.022, -4.256], [6.022, 2.007, -4.256], [2.007, 6.022, -4.256], [2.007, 2.007, -4.256], [0.0, 6.022, -2.844], [0.0, 2.007, -2.844], [4.015, 6.022, -2.844], [4.015, 2.007, -2.844], [0.0, 0.0, -1.422], [0.0, 4.015, -1.422], [4.015, 0.0, -1.422], [4.015, 4.015, -1.422], [6.022, 0.0, 0.0], [6.022, 4.015, 0.0], [2.007, 0.0, 0.0], [2.007, 4.015, 0.0], [6.022, 6.022, 1.411], [6.022, 2.007, 1.411], [2.007, 6.022, 1.411], [2.007, 2.007, 1.411], [0.0, 6.022, 2.822], [0.0, 2.007, 2.822], [4.015, 6.022, 2.822], [4.015, 2.007, 2.822], [0.0, 0.0, 4.245], [0.0, 4.015, 4.245], [4.015, 0.0, 4.245], [4.015, 4.015, 4.245], [6.022, -0.003, 5.696], [6.022, 4.011, 5.61], [2.007, -0.002, 5.672], [2.007, 4.012, 5.699], [5.94, 5.958, 7.062], [6.104, 2.063, 7.062], [1.906, 6.038, 7.117], [2.107, 1.985, 7.118], [3.934, 6.184, 8.49], [0.079, 1.833, 8.492], [7.898, 5.822, 8.521], [4.146, 2.194, 8.523], [4.722, 0.151, 9.796], [7.322, 7.862, 9.797], [3.954, 4.253, 9.97], [0.056, 3.763, 9.974], [2.007, 3.999, 11.61], [5.182, 5.477, 11.91], [6.862, 2.516, 11.914], [3.618, 0.72, 11.904], [0.396, 7.275, 11.904], [6.021, 8.012, 12.739], [2.79, 6.409, 12.79], [1.226, 1.585, 12.791], [7.592, 4.83, 12.818], [4.453, 3.163, 12.821], [3.606, 4.787, 14.756], [0.409, 3.205, 14.756], [2.007, 8.011, 14.764], [6.818, 6.415, 14.756], [5.227, 1.577, 14.757], [7.634, 0.789, 14.758], [4.41, 7.203, 14.758], [1.21, 5.602, 14.772], [2.805, 2.39, 14.772], [6.022, 3.996, 14.787], [5.217, 5.61, 16.774], [0.398, 7.21, 16.776], [6.827, 2.382, 16.774], [3.617, 0.781, 16.776], [2.007, 3.996, 16.784], [7.626, 4.797, 17.329], [2.809, 6.406, 17.328], [1.206, 1.585, 17.328], [6.022, 8.01, 17.335], [4.418, 3.194, 17.328], [6.826, 6.403, 18.917], [2.008, 8.01, 18.915], [0.401, 3.19, 18.913], [5.219, 1.588, 18.917], [3.613, 4.801, 18.913], [1.205, 5.601, 19.502], [4.418, 7.206, 19.503], [2.81, 2.39, 19.502], [7.627, 0.785, 19.503], [6.022, 3.995, 19.5], [0.401, 7.206, 21.476], [3.614, 0.783, 21.477], [2.008, 3.995, 21.478], [6.826, 2.39, 21.477], [5.219, 5.601, 21.478], [7.628, 4.798, 21.489], [2.81, 6.403, 21.49], [1.205, 1.586, 21.49], [6.022, 8.01, 21.491], [4.416, 3.192, 21.489], [6.825, 6.404, 23.464], [2.008, 8.008, 23.464], [0.401, 3.192, 23.466], [5.221, 1.586, 23.466], [3.612, 4.798, 23.466], [1.204, 5.598, 24.05], [4.416, 7.206, 24.055], [2.81, 2.386, 24.056], [7.628, 0.785, 24.05], [6.023, 3.997, 24.057], [0.402, 7.206, 25.629], [3.615, 0.781, 25.641], [2.006, 3.993, 25.64], [6.827, 2.39, 25.64], [5.218, 5.602, 25.641], [2.803, 6.403, 26.193], [6.029, 8.01, 26.193], [4.416, 3.191, 26.183], [1.202, 1.58, 26.193], [7.631, 4.802, 26.193]]}}], "notes_on_the_results": {"notes": ["in cell 1 the two interfaces together are rich in the semiconductor's anions, as the search could choose among a face's endings and add atoms; a real contact with fewer to draw on could have another barrier", "the search could add or remove atoms at the chemical potentials given, as if from a reservoir, and the interface energy includes what that gained; had the two crystals been their only source, with pure elements left over or the alloy's proportions shifted, the same cells would give 1.27 J/m², or less if those elements reacted in turn", "along (001) this ordered alloy is a stack of pure planes, and the search tried only three of each face's four endings, so which parent compound's layer meets the contact, and a surplus of up to a plane, may come from that limit or from only a slight preference"]}, "run_times": ["structure search with the learned potential PET-MAD (150 atoms): 534 s on 16 vCPUs (Intel Xeon).", "r²SCAN relaxation in our DFT code (150 atoms): 122 s on 16 vCPUs (Intel Xeon).", "r²SCAN single point in our DFT code (150 atoms): 1,044 s on 16 vCPUs (Intel Xeon)."]}